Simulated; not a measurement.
{"formula": "Ti6GaC4", "space_group": "Cmcm", "property": "vacancy", "of": {"defect": "Ga vacancy", "charge": 0}, "method": {"name": "r²SCAN supercell, relaxed in a fixed cell", "program": "dft", "known_error": "In 25 pure metals the vacancy's energy was 0.3 eV from the measured one on average and up to 1.1 eV off; no alloy or metallic compound was checked, and of magnetic compounds only two oxides, whose O vacancies were 0.3 and 0.9 eV too high."}, "notes": ["It is in a supercell of 110 atoms that repeats every 9.4 Å.", "In the compound the chemical potential of Ga is at most its element's, and wherever it is lower, the vacancy costs less by as much."], "caution": "Some of these results are doubtful; see the notes after them.", "values": {"formation_energy_with_its_atom_put_in_its_element_eV": 2.52, "the_same_with_no_atom_moved_eV": 2.79, "element_as": "α-Ga (space group Cmce)", "change_of_net_moment_muB": null}, "structure": {"cell": {"a": 3.119, "b": 10.347, "c": 16.3}, "sites": [["Ti", "4a", 0, 0, 0], ["Ti", "4c", 0, 0.1413, 0.25], ["Ti", "8f", 0, 0.274, 0.5774], ["Ti", "8f", 0, 0.465, 0.1479], ["Ga", "4c", 0, 0.8398, 0.25], ["C", "8f", 0, 0.091, 0.1217], ["C", "8f", 0, 0.3613, 0.0402]], "relaxed_in": "r²SCAN", "starting_structure": "a calculated one from the Alexandria database"}, "ground_state": {"method": "r²SCAN", "program": "dft", "energy_above_hull_meV_per_atom": 16, "magnetic_order": "none"}, "notes_on_the_results": {"notes": ["Relaxing moves the nearest atoms: 8 Ti by between 0.13 Å inwards and 0.05 Å outwards.", "A learned potential (PET-OMat) gave DFT its first guess, and found no other low minimum by pushing the atoms around this vacancy.", "It came out with a moment of 0.7 μB, which isn't settled, since r²SCAN gives false moments to some non-magnetic metals."]}, "run_times": {"this_property": ["The learned potential PET-OMat, relaxations of a supercell with a vacancy (109 atoms, 1 defect position): 43 s on 16 vCPUs (AMD EPYC).", "r²SCAN relaxation in a fixed cell, 3 runs (16 k-points, 4 steps): from 72 s (110 atoms) to 3.1 min (109 atoms, spin-polarised) on 16 vCPUs, summing to 5.5 min.", "r²SCAN single point, 5 runs: from 21 s (22 atoms, 540 k-points) to 11 min (109 atoms, 108 k-points, spin-polarised) on 16 vCPUs (AMD EPYC), summing to 21 min.", "r²SCAN single point (22 atoms, 80 k-points): 16 s on 4 vCPUs (AMD EPYC).", "Together these used 7.2 vCPU-hours.", "Its runs, timed or not, include those on the perfect crystal, but not any shared ones behind its element's energy."]}}